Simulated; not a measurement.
{"material": "amorphous Al₀.₅Mg₀.₅O₀.₉₁N₀.₂₃ on monolayer WS₂", "family": "amorphous insulators on monolayer channels", "design": {"channel": "WS2", "host": "Mg", "guest": "Al", "share": 0.5, "nitrogen": 0.2}, "what": "one periodic stack of amorphous Al₀.₅Mg₀.₅O₀.₉₁N₀.₂₃ and monolayer WS₂, with two interfaces", "formula": "Al34Mg34W12H8N16O65S24", "method": "A stack is periodic, with one perfect trigonal prismatic sheet of 12 formula units between the two faces of a film of the insulator. The film was melted and quenched alone by the learned potential PET-MAD, with every mass set to 25 u, and four hydrogens on each face, which extra anions balance (two H₂O in an oxide). Restraints kept it within 21 Å, the anions apart, and each hydrogen on an anion near its face. That potential, with D3's dispersion, laid the sheet on the film and set the stack's height. Then r²SCAN+rVV10 relaxed its atoms for up to about eight steps at Γ, and r²SCAN at one other k-point lined up the sheet and the film's middle by the potentials at their atoms. The insulator's edges are medians over 6 cells of the glass alone, which PET-MAD quenched and r²SCAN relaxed. They are from PBE0 with 1/ε∞ of exact exchange, in one snapshot of PET-MAD's zero-point and 300 K vibrations. The sheet is cut from the 2H crystal, as r²SCAN+rVV10 relaxes that. Its edges are the free sheet's in HSE06, each moved as spin–orbit coupling moves r²SCAN's. The code is our DFT code, but for the crystal, the spin–orbit shifts and the glass's ε∞, which are VASP's.", "check_against_measurements": {"summary": "This method failed its check, against 20 barriers for holes by photoemission on MoS₂ and WS₂ of one or more layers. A change of insulator was 1.31 eV off (root mean square), where 0.5 was allowed and predicting no change gives 1.28. The values were 1.0 eV off, and the worst, one each of TiO₂ and ZnO, 2.5 eV. Three changes of channel on silica were 0.95 eV off, against 0.57. Six conduction edges by internal photoemission were from 0.4 eV too low to 1.4 eV too high. These figures are from before hydrogen was tethered to the anions in the melt. The channel's gap, which the barrier for electrons subtracts, is unchecked, as are the density, the permittivity and the bonds.", "properties": {}}, "caveats": ["The barriers rest on the dipoles of the film's faces, which the potential and the assumed amount of hydrogen set, and the standard errors leave that out. The potential feels no long-range field, and nothing keeps a film unpolarised. So a stack's barriers are for the film's middle, between faces whose own can differ by 2 eV. An insulator that is grown on a sheet may meet it quite differently, and its screening of the sheet's gap isn't included.", "A stack has a gap if r²SCAN gives it over 0.3 eV at its one k-point. The others are averaged in, and the mean is unsound if they are the majority.", "By our own rule, a cell is partly crystallised if its cations' strongest Bragg peak is over half a perfect crystal's. Glassy ones have 0.15 to 0.4 of it, and some lie between.", "The hybrid's gaps of these glasses can miss those of real films by about 2 eV either way. Silica's is 9.9 eV against a measured 8.9 (Afanas'ev and Stesmans, 2000).", "The quick quench leaves defects in some films, such as molecules of water, or silicon with under four anions."], "against_photoemission": "This very pair wasn't compared. In the check's Al₂O₃ on monolayer WS₂, the barrier for holes is 0.32 eV above one group's measured value. Nitrogen moves the valence edge, and this design may miss by another amount.", "this_stack": {"electron_barrier_ev": 2.604, "hole_barrier_ev": 0.332, "r2scan_gap_at_one_k_point_ev": 0.887}, "mean_of_all_stacks": {"electron_barrier_ev": 2.259, "hole_barrier_ev": 0.674, "percent_with_a_gap": 93.75}, "partly_crystallised": false, "strongest_bragg_peak_of_the_cations": 0.229, "closest_pair_across_without_hydrogen": {"atoms": "S–O", "angstrom": 2.99}, "hydrogens_on_no_anion": 0, "oxygens_with_two_or_more_hydrogens": 0, "quench_ps": 15.6, "structure_from_learned_potential": {"lattice_angstrom": [[10.97, 0.0, 0.0], [-5.485, 9.5, 0.0], [0.0, 0.0, 25.441]], "sites_fractional": [["W", 0.1574, 0.6597, 0.0599], ["S", 0.8235, 0.3266, 0.9982], ["S", 0.8223, 0.3252, 0.1213], ["W", 0.3224, 0.9933, 0.0601], ["S", 0.9887, 0.6602, 0.9999], ["S", 0.9892, 0.6588, 0.1206], ["W", 0.1567, 0.1603, 0.0605], ["S", 0.8244, 0.8273, 0.9984], ["S", 0.8219, 0.8265, 0.1213], ["W", 0.3231, 0.4925, 0.0597], ["S", 0.9909, 0.1602, 0.9986], ["S", 0.9893, 0.1602, 0.1214], ["W", 0.4893, 0.8273, 0.0591], ["S", 0.1574, 0.4932, 0.9986], ["S", 0.1575, 0.494, 0.1215], ["W", 0.4902, 0.3271, 0.06], ["S", 0.155, 0.9926, 0.9994], ["S", 0.1566, 0.9941, 0.122], ["W", 0.6573, 0.6593, 0.0592], ["S", 0.3232, 0.3256, 0.9988], ["S", 0.3234, 0.3272, 0.1216], ["W", 0.8234, 0.9933, 0.0598], ["S", 0.4898, 0.6596, 0.9979], ["S", 0.4902, 0.6607, 0.1195], ["W", 0.6567, 0.16, 0.0593], ["S", 0.3221, 0.827, 0.998], ["S", 0.322, 0.8269, 0.1207], ["W", 0.8209, 0.491, 0.0601], ["S", 0.489, 0.1597, 0.9984], ["S", 0.4906, 0.1602, 0.1208], ["W", 0.9893, 0.8276, 0.0606], ["S", 0.6564, 0.4922, 0.998], ["S", 0.6557, 0.4934, 0.1217], ["W", 0.9901, 0.3269, 0.06], ["S", 0.6574, 0.9936, 0.9979], ["S", 0.6563, 0.9934, 0.1204], ["Al", 0.0159, 0.5915, 0.3947], ["O", 0.9586, 0.1679, 0.3219], ["O", 0.8467, 0.8637, 0.5047], ["O", 0.0875, 0.7598, 0.8009], ["Mg", 0.9739, 0.9277, 0.2616], ["O", 0.7913, 0.1259, 0.6996], ["Mg", 0.5554, 0.4625, 0.2628], ["O", 0.3568, 0.9168, 0.6086], ["Mg", 0.1671, 0.4444, 0.4286], ["O", 0.628, 0.9533, 0.5305], ["Al", 0.6014, 0.5516, 0.5616], ["Al", 0.4933, 0.5853, 0.39], ["Al", 0.512, 0.1652, 0.7595], ["O", 0.6864, 0.8014, 0.7047], ["O", 0.6379, 0.1304, 0.6186], ["Al", 0.2332, 0.2663, 0.2936], ["O", 0.6959, 0.2318, 0.7745], ["O", 0.8469, 0.9838, 0.2261], ["O", 0.1413, 0.6749, 0.6908], ["Al", 0.1551, 0.5853, 0.5523], ["O", 0.6509, 0.1425, 0.2379], ["Mg", 0.3478, 0.6056, 0.2662], ["O", 0.6303, 0.5799, 0.63], ["Al", 0.5558, 0.6672, 0.666], ["O", 0.3764, 0.0159, 0.2333], ["Mg", 0.9415, 0.6612, 0.5202], ["O", 0.7355, 0.5547, 0.5258], ["Al", 0.0097, 0.0511, 0.7753], ["N", 0.0418, 0.6343, 0.5842], ["Mg", 0.7666, 0.6499, 0.3398], ["Al", 0.4646, 0.0892, 0.6348], ["O", 0.3838, 0.7615, 0.8594], ["N", 0.4593, 0.8113, 0.2346], ["O", 0.0695, 0.4732, 0.3679], ["O", 0.4753, 0.9695, 0.4272], ["N", 0.3988, 0.2083, 0.6271], ["Mg", 0.5304, 0.3901, 0.6662], ["O", 0.0554, 0.8972, 0.6231], ["Al", 0.458, 0.8897, 0.8051], ["Al", 0.7697, 0.124, 0.7689], ["Al", 0.2733, 0.715, 0.3451], ["O", 0.0248, 0.045, 0.7071], ["O", 0.4658, 0.3631, 0.851], ["Mg", 0.6489, 0.0537, 0.4648], ["Al", 0.8201, 0.0012, 0.3433], ["N", 0.3674, 0.5096, 0.4446], ["Mg", 0.701, 0.4974, 0.4526], ["O", 0.4187, 0.0285, 0.809], ["O", 0.9758, 0.2721, 0.4297], ["O", 0.6412, 0.9542, 0.7939], ["Mg", 0.5441, 0.8852, 0.3702], ["Mg", 0.8377, 0.1457, 0.251], ["O", 0.2666, 0.0319, 0.4067], ["Mg", 0.074, 0.3093, 0.5604], ["Al", 0.164, 0.0847, 0.3689], ["N", 0.8155, 0.9553, 0.61], ["O", 0.0514, 0.0442, 0.4258], ["O", 0.7404, 0.4969, 0.2779], ["O", 0.4863, 0.775, 0.6432], ["O", 0.9516, 0.1358, 0.5197], ["O", 0.1973, 0.7051, 0.4074], ["Mg", 0.2314, 0.9838, 0.8336], ["O", 0.8979, 0.354, 0.2774], ["O", 0.5216, 0.4894, 0.3378], ["O", 0.3768, 0.2922, 0.2529], ["O", 0.2634, 0.3787, 0.7879], ["Al", 0.4066, 0.58, 0.5113], ["O", 0.7553, 0.2337, 0.4981], ["Al", 0.7249, 0.869, 0.5497], ["Al", 0.3112, 0.2482, 0.5727], ["O", 0.1791, 0.6412, 0.2853], ["O", 0.2052, 0.3589, 0.8845], ["Al", 0.6173, 0.4722, 0.8168], ["Mg", 0.1845, 0.0819, 0.6583], ["Al", 0.4123, 0.0355, 0.3745], ["O", 0.0623, 0.5753, 0.8934], ["O", 0.5758, 0.698, 0.5417], ["N", 0.539, 0.353, 0.7483], ["Mg", 0.3795, 0.3376, 0.4719], ["O", 0.4199, 0.5018, 0.6929], ["Mg", 0.9541, 0.5761, 0.2796], ["O", 0.1715, 0.1101, 0.8052], ["Al", 0.9107, 0.3588, 0.4715], ["O", 0.1942, 0.3988, 0.2827], ["Al", 0.504, 0.9763, 0.2687], ["Al", 0.3513, 0.1255, 0.2748], ["Mg", 0.6666, 0.8359, 0.2552], ["Mg", 0.4592, 0.8335, 0.5726], ["O", 0.542, 0.6206, 0.2388], ["N", 0.1477, 0.2086, 0.6085], ["N", 0.3814, 0.9003, 0.327], ["Al", 0.7842, 0.251, 0.6552], ["O", 0.943, 0.6497, 0.3496], ["O", 0.279, 0.272, 0.3653], ["Mg", 0.0002, 0.0166, 0.5679], ["N", 0.7654, 0.9774, 0.4154], ["Mg", 0.0428, 0.4843, 0.6481], ["Mg", 0.6719, 0.9487, 0.6614], ["O", 0.4228, 0.6794, 0.351], ["O", 0.2529, 0.1556, 0.5094], ["O", 0.2656, 0.12, 0.8919], ["Mg", 0.6983, 0.3042, 0.2907], ["Mg", 0.7659, 0.4257, 0.7448], ["Mg", 0.8784, 0.8626, 0.6702], ["Mg", 0.6819, 0.7984, 0.7801], ["Mg", 0.7771, 0.1375, 0.5604], ["O", 0.0922, 0.3602, 0.6982], ["Al", 0.9815, 0.5705, 0.8333], ["Mg", 0.1713, 0.8526, 0.5764], ["Mg", 0.3486, 0.8204, 0.6796], ["Al", 0.7688, 0.8222, 0.4425], ["Al", 0.4308, 0.4505, 0.7584], ["O", 0.8994, 0.5095, 0.4488], ["Al", 0.2804, 0.2656, 0.848], ["O", 0.0319, 0.7727, 0.2389], ["Al", 0.0326, 0.3575, 0.3155], ["N", 0.8134, 0.5539, 0.8128], ["O", 0.8919, 0.7109, 0.7112], ["Al", 0.9381, 0.1074, 0.4514], ["N", 0.1334, 0.8469, 0.4991], ["Mg", 0.2417, 0.818, 0.2472], ["Al", 0.9133, 0.7329, 0.7781], ["O", 0.0789, 0.4484, 0.5042], ["N", 0.0859, 0.5086, 0.796], ["O", 0.3529, 0.7736, 0.7563], ["O", 0.8876, 0.8748, 0.7964], ["O", 0.4582, 0.0485, 0.7036], ["Al", 0.1711, 0.0064, 0.468], ["O", 0.9184, 0.2796, 0.6106], ["Mg", 0.2486, 0.402, 0.6493], ["Al", 0.4669, 0.3218, 0.3663], ["O", 0.8354, 0.4183, 0.6771], ["Mg", 0.2179, 0.542, 0.8623], ["O", 0.9514, 0.1799, 0.7869], ["O", 0.3263, 0.6961, 0.5211], ["O", 0.5696, 0.5976, 0.7925], ["Mg", 0.9769, 0.1641, 0.6599], ["O", 0.5252, 0.3362, 0.4304], ["Al", 0.1686, 0.6743, 0.7581], ["N", 0.1619, 0.0678, 0.2972], ["N", 0.4946, 0.194, 0.3295], ["Mg", 0.2911, 0.8218, 0.466], ["O", 0.1983, 0.4984, 0.5997], ["O", 0.6684, 0.9879, 0.3096], ["N", 0.6803, 0.6563, 0.4132], ["N", 0.4131, 0.4292, 0.5467], ["Mg", 0.9918, 0.6935, 0.6524], ["Al", 0.096, 0.3593, 0.7667], ["O", 0.8159, 0.8468, 0.3169], ["H", 0.6144, 0.1536, 0.2047], ["H", 0.5318, 0.6269, 0.2012], ["H", 0.002, 0.749, 0.2027], ["H", 0.4702, 0.8168, 0.195], ["H", 0.4154, 0.7963, 0.8945], ["H", 0.0416, 0.6014, 0.9271], ["H", 0.3429, 0.1508, 0.9161], ["H", 0.1712, 0.3232, 0.9192]]}, "structure_after_r2scan": {"lattice_angstrom": [[10.97, 0.0, 0.0], [-5.485, 9.5, 0.0], [0.0, 0.0, 25.441]], "sites_fractional": [["W", 0.1287, 0.6453, 0.0603], ["S", 0.7951, 0.3123, 0.9982], ["S", 0.7946, 0.3118, 0.1219], ["W", 0.294, 0.9788, 0.0606], ["S", 0.9603, 0.6463, 0.9996], ["S", 0.9605, 0.6435, 0.1215], ["W", 0.1276, 0.1452, 0.0609], ["S", 0.7957, 0.8125, 0.9983], ["S", 0.7929, 0.812, 0.1223], ["W", 0.2941, 0.4774, 0.0601], ["S", 0.9622, 0.1454, 0.9984], ["S", 0.9602, 0.145, 0.1223], ["W", 0.4613, 0.813, 0.0597], ["S", 0.1284, 0.4779, 0.999], ["S", 0.1283, 0.4783, 0.1223], ["W", 0.4615, 0.3122, 0.0603], ["S", 0.1267, 0.9782, 0.9993], ["S", 0.128, 0.9793, 0.123], ["W", 0.6287, 0.6452, 0.0595], ["S", 0.2944, 0.3106, 0.9991], ["S", 0.295, 0.3122, 0.1225], ["W", 0.7949, 0.9786, 0.0601], ["S", 0.4607, 0.6449, 0.998], ["S", 0.461, 0.6451, 0.1203], ["W", 0.6285, 0.1455, 0.0597], ["S", 0.2941, 0.813, 0.9983], ["S", 0.2943, 0.8122, 0.1219], ["W", 0.7931, 0.4774, 0.0601], ["S", 0.4609, 0.1449, 0.9987], ["S", 0.4622, 0.1461, 0.1218], ["W", 0.9607, 0.8129, 0.0611], ["S", 0.6276, 0.4779, 0.998], ["S", 0.6277, 0.4788, 0.122], ["W", 0.9614, 0.3116, 0.0602], ["S", 0.6284, 0.9788, 0.9979], ["S", 0.629, 0.9792, 0.1213], ["Al", 0.023, 0.5943, 0.3939], ["O", 0.9649, 0.1633, 0.3226], ["O", 0.8523, 0.8647, 0.5064], ["O", 0.0946, 0.7658, 0.8013], ["Mg", 0.98, 0.934, 0.262], ["O", 0.7995, 0.1328, 0.6998], ["Mg", 0.5626, 0.4609, 0.2629], ["O", 0.364, 0.922, 0.6092], ["Mg", 0.1761, 0.4484, 0.4295], ["O", 0.6346, 0.9568, 0.5307], ["Al", 0.6084, 0.5553, 0.5621], ["Al", 0.501, 0.5846, 0.3896], ["Al", 0.5214, 0.1729, 0.7602], ["O", 0.6925, 0.807, 0.7053], ["O", 0.6445, 0.1341, 0.6191], ["Al", 0.2405, 0.2656, 0.2912], ["O", 0.7052, 0.2401, 0.7753], ["O", 0.8559, 0.9881, 0.2235], ["O", 0.1479, 0.6803, 0.6906], ["Al", 0.1593, 0.5888, 0.5515], ["O", 0.6519, 0.1378, 0.2385], ["Mg", 0.3539, 0.6095, 0.2639], ["O", 0.6402, 0.5862, 0.6304], ["Al", 0.5642, 0.673, 0.6659], ["O", 0.3756, 0.0089, 0.2329], ["Mg", 0.9466, 0.6726, 0.5225], ["O", 0.7412, 0.5572, 0.5253], ["Al", 0.0164, 0.0576, 0.7758], ["N", 0.0473, 0.6385, 0.5842], ["Mg", 0.7744, 0.6517, 0.3397], ["Al", 0.4716, 0.0942, 0.6358], ["O", 0.3959, 0.7664, 0.8585], ["N", 0.4813, 0.8127, 0.2313], ["O", 0.0969, 0.4886, 0.3648], ["O", 0.4801, 0.9683, 0.4259], ["N", 0.4051, 0.213, 0.6284], ["Mg", 0.5383, 0.3952, 0.667], ["O", 0.0611, 0.9, 0.6239], ["Al", 0.4661, 0.8973, 0.8046], ["Al", 0.7778, 0.1316, 0.7689], ["Al", 0.2697, 0.6991, 0.345], ["O", 0.0317, 0.0502, 0.7077], ["O", 0.4736, 0.3694, 0.8544], ["Mg", 0.6532, 0.0531, 0.4643], ["Al", 0.8234, 0.9982, 0.3449], ["N", 0.3769, 0.5141, 0.4452], ["Mg", 0.7085, 0.4998, 0.4524], ["O", 0.4269, 0.0359, 0.81], ["O", 0.9812, 0.2788, 0.4264], ["O", 0.6491, 0.9618, 0.794], ["Mg", 0.5433, 0.8798, 0.3692], ["Mg", 0.8377, 0.1411, 0.2543], ["O", 0.2732, 0.0354, 0.4059], ["Mg", 0.0809, 0.3128, 0.56], ["Al", 0.171, 0.0884, 0.3681], ["N", 0.8229, 0.9619, 0.6106], ["O", 0.0607, 0.0524, 0.4253], ["O", 0.7456, 0.4891, 0.2748], ["O", 0.4932, 0.7793, 0.6432], ["O", 0.9591, 0.1424, 0.5179], ["O", 0.2019, 0.7116, 0.4073], ["Mg", 0.2388, 0.9916, 0.8333], ["O", 0.9017, 0.3481, 0.2806], ["O", 0.5334, 0.4892, 0.3377], ["O", 0.3843, 0.2918, 0.2503], ["O", 0.2722, 0.3889, 0.7887], ["Al", 0.4123, 0.5829, 0.5124], ["O", 0.7602, 0.2352, 0.4965], ["Al", 0.7307, 0.8726, 0.5511], ["Al", 0.318, 0.2515, 0.5732], ["O", 0.1827, 0.6439, 0.2813], ["O", 0.2126, 0.3677, 0.8845], ["Al", 0.6226, 0.4758, 0.8177], ["Mg", 0.1901, 0.0857, 0.6583], ["Al", 0.4136, 0.0303, 0.3733], ["O", 0.0758, 0.5842, 0.8932], ["O", 0.5816, 0.7017, 0.5424], ["N", 0.5451, 0.3593, 0.7502], ["Mg", 0.3907, 0.343, 0.4734], ["O", 0.4283, 0.5075, 0.6926], ["Mg", 0.9553, 0.5672, 0.2781], ["O", 0.1787, 0.1189, 0.806], ["Al", 0.9155, 0.3609, 0.4705], ["O", 0.1979, 0.3956, 0.28], ["Al", 0.5024, 0.9664, 0.267], ["Al", 0.362, 0.1285, 0.2735], ["Mg", 0.6766, 0.8352, 0.2538], ["Mg", 0.4647, 0.8373, 0.5727], ["O", 0.5532, 0.619, 0.2383], ["N", 0.1533, 0.2117, 0.6082], ["N", 0.3796, 0.8919, 0.326], ["Al", 0.7915, 0.2567, 0.6551], ["O", 0.9501, 0.6476, 0.3469], ["O", 0.2864, 0.2749, 0.3624], ["Mg", 0.0062, 0.0211, 0.5678], ["N", 0.7721, 0.9788, 0.4164], ["Mg", 0.0506, 0.4896, 0.6476], ["Mg", 0.6787, 0.9553, 0.6619], ["O", 0.4259, 0.6733, 0.3489], ["O", 0.2626, 0.1609, 0.5092], ["O", 0.273, 0.1267, 0.8935], ["Mg", 0.7011, 0.2985, 0.292], ["Mg", 0.7758, 0.4349, 0.7454], ["Mg", 0.8849, 0.8675, 0.671], ["Mg", 0.6886, 0.8042, 0.7807], ["Mg", 0.7823, 0.1429, 0.5599], ["O", 0.1012, 0.366, 0.6976], ["Al", 0.9894, 0.577, 0.8336], ["Mg", 0.1786, 0.8574, 0.5769], ["Mg", 0.3555, 0.8248, 0.6796], ["Al", 0.7738, 0.8233, 0.4445], ["Al", 0.4388, 0.4588, 0.7581], ["O", 0.902, 0.5063, 0.4452], ["Al", 0.2882, 0.2738, 0.848], ["O", 0.022, 0.7728, 0.2406], ["Al", 0.0411, 0.354, 0.3167], ["N", 0.8202, 0.5607, 0.8146], ["O", 0.8975, 0.7145, 0.7124], ["Al", 0.9459, 0.1148, 0.4499], ["N", 0.1388, 0.852, 0.4992], ["Mg", 0.2222, 0.8329, 0.2622], ["Al", 0.9187, 0.7385, 0.7792], ["O", 0.0835, 0.4519, 0.5031], ["N", 0.0909, 0.5141, 0.7952], ["O", 0.3588, 0.7794, 0.7567], ["O", 0.8945, 0.8818, 0.7972], ["O", 0.4678, 0.0546, 0.7046], ["Al", 0.1787, 0.0123, 0.4678], ["O", 0.9244, 0.2843, 0.61], ["Mg", 0.2567, 0.4066, 0.6482], ["Al", 0.4731, 0.3209, 0.3665], ["O", 0.8431, 0.4239, 0.6775], ["Mg", 0.2312, 0.5506, 0.8582], ["O", 0.9592, 0.187, 0.7871], ["O", 0.3314, 0.6997, 0.5208], ["O", 0.5762, 0.6028, 0.7935], ["Mg", 0.9835, 0.1684, 0.6594], ["O", 0.5322, 0.3391, 0.4303], ["Al", 0.1744, 0.6807, 0.7577], ["N", 0.1723, 0.0661, 0.2961], ["N", 0.4993, 0.1914, 0.3291], ["Mg", 0.2953, 0.8249, 0.4663], ["O", 0.2044, 0.5021, 0.5986], ["O", 0.6738, 0.9862, 0.3097], ["N", 0.6889, 0.6603, 0.4127], ["N", 0.4203, 0.4333, 0.5479], ["Mg", 0.9954, 0.6957, 0.6528], ["Al", 0.103, 0.3656, 0.7659], ["O", 0.8214, 0.848, 0.3154], ["H", 0.6169, 0.1517, 0.2056], ["H", 0.5408, 0.63, 0.2015], ["H", 0.9998, 0.7511, 0.2039], ["H", 0.4662, 0.8174, 0.1923], ["H", 0.4366, 0.7985, 0.8928], ["H", 0.0597, 0.616, 0.9263], ["H", 0.3628, 0.165, 0.9109], ["H", 0.1727, 0.3306, 0.9184]]}, "definitions": "The barrier for holes is the channel's valence edge less the insulator's, and that for electrons is the insulator's conduction edge less the channel's. By our own rule, the glass's valence edge passes over one filled level for every 20 anions, which in oxides usually puts it 0.2 to 0.7 eV under the highest, and with nitrogen can put it further. Its conduction edge passes over up to as many empty levels that are spread over fewer than ten atoms.", "run_times": ["r²SCAN and HSE06 on the channel in our DFT code, 2 runs (3 to 12 atoms): 22 to 28 s each on 16 vCPUs (AMD EPYC, Intel Xeon).", "melt, quench and vibrations of the glass with PET-MAD, 6 runs (128 atoms): 2,380 to 2,779 s each on 4 vCPUs (AMD EPYC).", "r²SCAN relaxation of the glass in our DFT code, 6 runs (128 atoms): 133 to 356 s each on 16 vCPUs (AMD EPYC).", "levels of the glass in our DFT code, once with HSE06 and twice with dielectric-dependent PBE0, 6 runs (128 atoms): 205 to 365 s each on 16 vCPUs (AMD EPYC, Intel Xeon).", "melt and quench of the film with PET-MAD, 16 runs (157 atoms): 1,321 to 4,149 s each on 4 vCPUs (AMD EPYC, Intel Xeon).", "relaxation of the sheet on the film with PET-MAD and D3, 16 runs (193 atoms): 454 to 934 s each on 4 vCPUs (AMD EPYC, Intel Xeon).", "r²SCAN+rVV10 relaxation of the stack in our DFT code, 16 runs (193 atoms): 60 to 250 s each on 16 vCPUs (AMD EPYC, Intel Xeon)."]}